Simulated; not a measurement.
{"formula": "SrCoNpO5", "space_group": "C2/c", "property": "electric field gradients and quadrupole couplings", "method": {"name": "r²SCAN+U (U = 2.3 eV on Co and 1 eV on Np)", "program": "dft", "known_error": "In our tests on 74 crystals, none a known magnet or with a U, 83 quadrupole couplings lay typically 10% from the measured ones, but small ones can be far off, and in four salts with nearly degenerate d orbitals Fe's Mössbauer splittings were mostly 1.6 to 3 times too large."}, "notes": ["The gradients are for atoms at rest. Vzz is the tensor's principal value of largest size. A coupling is the size of eQVzz/h, for the isotope's tabulated quadrupole moment Q (Stone, IAEA, INDC(NDS)-0833, 2021). A site's number counts its element's sites in the structure's order.", "Spin–orbit coupling is left out, which can move the gradients at and beside Np. In our tests it moved some heavy elements' by next to nothing, and Bi's in Bi₂Se₃ by over half.", "The gradients are those of the magnetic state, whose order, uneven filling of the orbitals or slight distortion can give a site a gradient or an asymmetry that the structure's symmetry forbids. Where it makes a site's atoms differ, the largest is given. An NQR line leaves out the hyperfine field of that order, which would split it.", "The remaining notes are on the crystal's structure and ground state.", "The ground state's moments on neptunium are the spins alone, without the orbital moments that spin–orbit coupling brings. The real moments on neptunium, and their order, may be quite different, or they may vanish.", "In our tests on oxides, the gap in r²SCAN with a U missed measured ones by 0.5 eV on average, and was about as often too wide as too narrow.", "With spin–orbit coupling a gap in r²SCAN+U is usually too narrow, so it needn't be nearer the real one than the gap without.", "r²SCAN+U can choose the wrong magnetic order, or give one to a crystal that really has none."], "caution": "The crystal's structure or ground state is in some doubt; see the notes after the results.", "structure": {"cell": {"a": 7.027, "b": 9.615, "c": 7.93, "beta": 114.38}, "sites": [["Sr", "4e", 0, 0.3304, 0.25], ["Co", "4e", 0, 0.6874, 0.25], ["Np", "4a", 0, 0, 0], ["O", "4e", 0, 0.0749, 0.25], ["O", "8f", 0.0975, 0.1991, 0.5981], ["O", "8f", 0.1967, 0.449, 0.9131]], "relaxed_in": "r²SCAN+U (U = 2.3 eV on Co and 1 eV on Np)", "starting_structure": "a calculated one from the Alexandria database"}, "values": {"sites": {"Sr": {"Vzz_1e21_V_per_m2": 12.6, "asymmetry": 0.23, "isotope": "87Sr", "quadrupole_coupling_size_MHz": 92.6, "highest_NQR_line_MHz": 15.4}, "Co": {"Vzz_1e21_V_per_m2": 3.13, "asymmetry": 0.17, "Vzz_axis": "at 48° to its shortest bond (to O)", "isotope": "59Co", "quadrupole_coupling_size_MHz": 31.8, "highest_NQR_line_MHz": 6.8}, "Np": {"Vzz_1e21_V_per_m2": null}, "O1": {"Vzz_1e21_V_per_m2": 3.33, "asymmetry": 0.7, "isotope": "17O", "quadrupole_coupling_size_MHz": 2.06, "highest_NQR_line_MHz": 0.573}, "O2": {"Vzz_1e21_V_per_m2": 3.39, "asymmetry": 0.58, "isotope": "17O", "quadrupole_coupling_size_MHz": 2.1, "highest_NQR_line_MHz": 0.595}, "O3": {"Vzz_1e21_V_per_m2": 4.19, "asymmetry": 0.31, "isotope": "17O", "quadrupole_coupling_size_MHz": 2.6, "highest_NQR_line_MHz": 0.765}}}, "ground_state": {"method": "r²SCAN+U", "program": "dft", "energy_above_hull_meV_per_atom": 71, "magnetic_order": "ferromagnetic"}, "notes_on_the_results": {"notes": ["In 10²¹ V/m², Vzz comes out as −21.5 (asymmetry 0.76) at Np. That isn't given as a value, since the f shell may be partly filled, and this calculation can't be relied on for which of its orbitals are filled.", "By Löwdin's projections, Co's d orbitals hold 7.23 electrons, and dxy + dx²−y² − (dxz + dyz)/2 − dz² is +0.05, with z along the axis of Vzz. These counts move charge from anions to cations, so they compare only between sites with like neighbours, and to about 0.03 electron. A positive imbalance makes Vzz more positive, but uneven p orbitals, which aren't counted, often outweigh it.", "The remaining notes are on the crystal's structure and ground state.", "The gap depends on the magnetic order: on the k-points of the final runs in r²SCAN+U, an order with opposed spins at +1.1 meV per Co or Np atom has a gap about 0.4 eV wider than the given order's.", "The electrons with a U may settle in several states, and this is the lowest that a search found in this cell."]}, "run_times": {"this_property": ["r²SCAN+U single point with electric field gradients (16 atoms, 192 k-points, spin-polarised): 45 s on 16 vCPUs (Intel Xeon).", "r²SCAN+U single point (16 atoms, 192 k-points, spin-polarised): 64 s on 16 vCPUs (Intel Xeon).", "Together these used 29 vCPU-minutes."]}}